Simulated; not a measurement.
{"material": "amorphous Hf₈₃Si₁₁Y₆ oxide", "family": "amorphous high-κ oxides", "design": {"base": "Hf", "second": "Y", "second_percent": 6, "third": "Si", "third_percent": 11, "fourth": null, "fourth_percent": 0, "nitrogen": 0}, "nominal_atomic_percent": {"Hf": 27.95, "O": 66.33, "Si": 3.7, "Y": 2.02}, "method": "One cell of this glass, which learned potentials quenched from the melt and DFT then relaxed. One cell's values scatter about the glass's. Springs kept the hot anions from pairing. So fast a quench leaves more disorder than a real glass has, and the composition may really crystallise or unmix. VASP then calculated the cells in r²SCAN+rVV10 at one k-point, without spin. A cell counts as relaxed if no force is over 0.15 eV/Å. A learned potential proposes how the ions follow a strain or a field, and directions in which it slides are pinned. That can leave one cell's modulus a fifth too high. The moduli are Voigt's averages, an upper bound. Neighbours are counted within 1.32 times the cation's usual distance to its three nearest anions, and their means are over the cations. The mean bond length averages each kind of bond's median. The formation energy is from the elements' crystals and molecules, whose runs had their own cutoff and k-meshes, with no correction. The electrons' responses are plain r²SCAN's. The spectrum is of independent electrons on a finer mesh, with the empty bands raised by HSE06's shift. Tauc's line is fitted where α is 30,000 to 200,000 per cm, and no gap is given where it ends well below the cells' lowest transitions. The index is at 633 nm, from ε∞ in a finite field, with that spectrum's dispersion.", "check_against_measurements": {"summary": "Against measurements on dense films and bulk glasses of oxides and oxynitrides, this method's mean error, and its root-mean-square error in a change, were: density 1% low and 5% (45 cases); Young's modulus 18% low and 21% (29 cases); index 1% high and 3% (34 cases); dielectric constant κ 3% low and 37% (76 cases); Tauc gap 13% low and 23% (31 cases, and 1 with no value). Over amorphous materials of all sorts, they were 1% high and 2% for 50 bond lengths, and 1% high and 13% for 53 coordination numbers. No formation energy or thermal conductivity was compared.", "properties": {"density": {"bar": "met", "least_change_taken_as_resolved": "12%"}, "Young's modulus": {"bar": "missed, with an error in a change of 21% (23% among films), against a bar of 11% and 64% for predicting no change", "least_change_taken_as_resolved": "26%"}, "refractive index": {"bar": "missed, with an error in a change of 4.1% among films, against a bar of 3.5% and 19% for predicting no change", "least_change_taken_as_resolved": "7%"}, "dielectric constant κ": {"bar": "missed, with an error in a change of 37% (45% among films), against a bar of 15% and 90% for predicting no change", "least_change_taken_as_resolved": "57%"}, "Tauc gap": {"bar": "missed, with an error in a change of 23%, against a bar of 9% and 39% for predicting no change", "least_change_taken_as_resolved": "26%"}, "mean bond length": {"bar": "missed, with an error in a change of 2.7% among films, against a bar of 2% and 22% for predicting no change", "least_change_taken_as_resolved": "4%"}, "mean coordination number": {"bar": "missed, with an error in a change of 13% (15% among films), against a bar of 10% and 69% for predicting no change", "least_change_taken_as_resolved": "17%"}}}, "atoms_in_the_cell": {"Hf": 28, "O": 67, "Si": 4, "Y": 2}, "density_g_per_cm3": 8.178, "youngs_modulus_gpa": 146.463, "mean_coordination": 6.0, "mean_bond_length_angstrom": 2.08, "formation_energy_ev_per_atom": -3.637, "static_dielectric_constant": 15.297, "refractive_index": 1.997, "tauc_gap_ev": 5.596, "bulk_modulus_gpa": 114.442, "shear_modulus_gpa": 56.914, "electronic_dielectric_constant": 3.882, "hse06_gap_between_levels_at_gamma_ev": 5.634, "failures": [], "structure_from_the_learned_potential": {"cubic_cell_side_angstrom": 10.907, "positions_angstrom": {"Hf": [[10.555, 9.077, 10.46], [1.345, 1.91, 1.978], [10.312, 1.845, 9.76], [2.131, 7.352, 0.464], [4.311, 8.025, 9.037], [1.305, 7.681, 7.444], [7.922, 1.852, 7.263], [5.136, 0.208, 8.191], [3.574, 3.802, 0.208], [2.751, 0.198, 10.46], [7.754, 8.942, 2.212], [2.204, 2.596, 8.278], [2.464, 7.416, 4.207], [7.663, 10.117, 9.574], [1.24, 4.981, 2.314], [9.391, 6.432, 0.903], [6.216, 1.102, 0.835], [5.959, 3.813, 2.511], [5.389, 6.96, 1.689], [9.963, 8.925, 4.746], [10.003, 4.626, 7.345], [3.872, 9.886, 2.421], [8.569, 7.392, 7.499], [2.54, 0.049, 5.193], [0.293, 10.667, 7.32], [9.222, 3.533, 2.06], [7.834, 5.805, 4.325], [5.543, 1.417, 4.937]], "O": [[1.077, 0.782, 9.108], [8.28, 4.858, 0.153], [0.61, 7.743, 5.008], [1.935, 9.498, 6.596], [7.435, 2.692, 1.322], [10.632, 4.757, 1.004], [1.662, 1.396, 3.93], [4.985, 5.03, 1.121], [10.62, 6.544, 7.752], [3.372, 4.067, 9.108], [5.06, 3.07, 4.106], [2.295, 0.206, 1.616], [2.333, 5.391, 0.547], [3.77, 1.464, 8.962], [0.154, 3.447, 3.162], [7.375, 10.276, 0.711], [4.214, 0.297, 3.863], [8.375, 7.806, 3.925], [1.61, 9.348, 0.047], [7.741, 3.899, 3.568], [8.374, 5.453, 8.513], [3.568, 9.904, 8.91], [0.605, 4.253, 5.971], [2.347, 6.305, 6.358], [9.538, 10.873, 10.154], [8.746, 10.237, 3.53], [10.45, 2.103, 0.846], [2.407, 9.427, 3.867], [4.852, 2.507, 1.202], [6.854, 7.812, 6.514], [9.306, 1.805, 3.359], [6.401, 0.988, 9.773], [0.305, 9.105, 8.567], [2.315, 5.227, 4.171], [0.131, 7.114, 10.723], [2.381, 7.359, 9.093], [6.084, 5.85, 3.208], [4.391, 7.542, 5.116], [7.619, 1.071, 5.295], [8.562, 2.969, 9.101], [8.703, 8.364, 9.347], [5.945, 2.32, 6.934], [7.332, 7.245, 1.128], [10.821, 10.751, 5.264], [9.095, 3.176, 6.281], [6.099, 5.461, 5.806], [4.283, 7.46, 10.88], [7.256, 10.897, 7.699], [9.562, 8.541, 1.303], [6.206, 4.19, 9.37], [3.494, 7.767, 2.277], [2.179, 2.206, 10.804], [1.563, 1.361, 6.647], [4.335, 0.344, 6.311], [0.324, 3.405, 8.643], [9.508, 8.951, 6.628], [1.218, 6.988, 2.395], [4.822, 6.674, 7.634], [2.556, 3.459, 2.058], [5.74, 8.908, 2.522], [9.738, 1.047, 7.77], [6.658, 0.861, 3.064], [9.207, 5.649, 2.741], [4.526, 10.705, 0.627], [8.94, 5.932, 6.008], [3.042, 3.718, 6.531], [5.938, 9.228, 9.006]], "Si": [[8.135, 0.808, 3.758], [2.119, 4.816, 5.75], [7.76, 4.373, 9.61], [5.508, 6.956, 6.136]], "Y": [[10.84, 2.218, 5.03], [5.037, 4.331, 7.555]]}}, "structure_relaxed_by_dft": {"cubic_cell_side_angstrom": 10.89, "positions_angstrom": {"Hf": [[10.54, 9.063, 10.451], [1.34, 1.909, 1.974], [10.295, 1.842, 9.736], [2.14, 7.344, 0.454], [4.303, 8.013, 9.019], [1.29, 7.669, 7.424], [7.901, 1.847, 7.26], [5.127, 0.212, 8.174], [3.567, 3.797, 0.206], [2.745, 0.199, 10.439], [7.737, 8.929, 2.213], [2.201, 2.59, 8.257], [2.45, 7.411, 4.199], [7.648, 10.09, 9.558], [1.242, 4.982, 2.306], [9.381, 6.427, 0.901], [6.207, 1.093, 0.829], [5.951, 3.808, 2.5], [5.38, 6.95, 1.687], [9.946, 8.913, 4.733], [9.995, 4.615, 7.345], [3.855, 9.868, 2.418], [8.563, 7.368, 7.501], [2.53, 0.053, 5.184], [0.289, 10.647, 7.31], [9.205, 3.529, 2.047], [7.823, 5.793, 4.323], [5.532, 1.41, 4.926]], "O": [[1.08, 0.781, 9.084], [8.254, 4.836, 0.179], [0.613, 7.725, 5.036], [1.932, 9.481, 6.588], [7.423, 2.677, 1.315], [10.62, 4.755, 0.992], [1.652, 1.394, 3.92], [4.976, 5.027, 1.111], [10.593, 6.532, 7.749], [3.353, 4.068, 9.083], [5.054, 3.065, 4.099], [2.286, 0.202, 1.61], [2.335, 5.386, 0.551], [3.761, 1.466, 8.951], [0.161, 3.441, 3.145], [7.372, 10.264, 0.709], [4.198, 0.303, 3.846], [8.366, 7.788, 3.92], [1.614, 9.336, 0.042], [7.734, 3.892, 3.563], [8.363, 5.438, 8.521], [3.562, 9.894, 8.9], [0.606, 4.261, 5.957], [2.36, 6.291, 6.355], [9.527, 10.852, 10.126], [8.727, 10.22, 3.53], [10.426, 2.097, 0.84], [2.392, 9.413, 3.857], [4.842, 2.506, 1.192], [6.855, 7.802, 6.497], [9.296, 1.8, 3.347], [6.39, 0.987, 9.747], [0.303, 9.089, 8.556], [2.323, 5.219, 4.154], [0.14, 7.106, 10.712], [2.377, 7.356, 9.074], [6.077, 5.836, 3.201], [4.384, 7.548, 5.099], [7.616, 1.075, 5.296], [8.536, 2.954, 9.106], [8.695, 8.331, 9.359], [5.92, 2.299, 6.928], [7.322, 7.234, 1.125], [10.813, 10.733, 5.249], [9.082, 3.175, 6.283], [6.092, 5.456, 5.787], [4.288, 7.456, 10.863], [7.247, 10.869, 7.686], [9.549, 8.532, 1.313], [6.177, 4.187, 9.363], [3.486, 7.747, 2.272], [2.169, 2.202, 10.783], [1.557, 1.36, 6.625], [4.323, 0.338, 6.299], [0.324, 3.391, 8.624], [9.505, 8.926, 6.619], [1.206, 6.993, 2.396], [4.819, 6.666, 7.617], [2.559, 3.451, 2.05], [5.728, 8.905, 2.511], [9.717, 1.048, 7.757], [6.642, 0.869, 3.06], [9.201, 5.638, 2.737], [4.521, 10.689, 0.626], [8.92, 5.912, 6.012], [3.041, 3.697, 6.51], [5.934, 9.199, 8.986]], "Si": [[8.122, 0.811, 3.757], [2.128, 4.808, 5.735], [7.736, 4.36, 9.613], [5.502, 6.955, 6.119]], "Y": [[10.817, 2.223, 5.02], [5.023, 4.325, 7.536]]}}, "run_times": ["melt and quench on the learned potential PET-MAD-S 1.6 (with VASP's single points, to correct its pressure), 6 runs (98 to 101 atoms): 5,364 to 11,746 s each on 4 vCPUs (AMD EPYC).", "r²SCAN+rVV10 relaxation in VASP, 6 runs (98 to 101 atoms): 252 to 369 s each on 16 vCPUs (AMD EPYC, Intel Xeon).", "r²SCAN response to a field in VASP, 4 runs (98 to 101 atoms): 841 to 1,843 s each on 16 vCPUs (AMD EPYC, Intel Xeon).", "r²SCAN+rVV10 force constants in VASP, 4 runs (98 to 101 atoms): 443 to 959 s each on 16 vCPUs (AMD EPYC, Intel Xeon).", "r²SCAN+rVV10 elastic constants in VASP, 6 runs (98 to 101 atoms): 785 to 1,467 s each on 16 vCPUs (AMD EPYC, Intel Xeon).", "HSE06 levels in VASP, 4 runs (98 to 101 atoms): 184 to 274 s each on 16 vCPUs (AMD EPYC).", "r²SCAN optical spectrum in VASP, 4 runs (98 to 101 atoms): 352 to 812 s each on 16 vCPUs (AMD EPYC, Intel Xeon)."]}